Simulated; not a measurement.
{"material": "amorphous SiO₂/largely crystalline HfO₂ with an oxide layer of 50% Dy and 50% Sn", "family": "dipole layers between amorphous silica and largely crystalline hafnia", "design": {"dopant": "Sn", "codopant": "Dy", "share": 50}, "added_cations_1e14_per_cm2": {"Dy": 3.63, "Sn": 3.63}, "method": "Learned potentials made this structure. NEP89 quenched the two films, and PET-MAD relaxed them, and then, with every mass set to 25 u, melted the middle of the stack at 5000 K, held it at 3200 K for 4.5 ps, cooled it to 1400 K in 9 ps and then to 100 K, and relaxed it. r²SCAN in our DFT code at 500 eV (PAW, Γ point, dipole correction) then relaxed it for up to 12 steps, towards 0.12 eV/Å. Atoms tagged 0 stayed where the potentials put them, and those tagged 2 moved as one body. The undoped stacks' and crystalline oxides' values were calculated beforehand in our DFT code, with the same PAW files. A threshold shift is the vacuum step of a blank, which is the same stack with a layer of HfO₂, less this stack's. The learned potential is poor for open 4f shells, so it melted Y in place of Dy, and only the DFT relaxation tells the two apart. There Dy is trivalent, with its 4f electrons held in the core, so their levels are left out of the gap.", "check_against_measurements": "This method missed its check: for six elements, differences between mean shifts were 0.32 V off, where 0.25 was allowed and predicting no change gives 0.44. That supports a large change's direction, and not its size. The other quantities are unchecked. Measured with Dy alone, in other stacks: about −0.25 V from a 1 nm cap, of which an unknown share reached the interface (Van Elshocht et al., Journal of Vacuum Science and Technology B 27, 209, 2009). No measured shift was compared for Sn.", "limits": "There is no silicon channel, gate metal or fixed charge, and the layer was put at the interface by hand. The potentials have no explicit long-range electrostatics. PET-MAD's energies favour large dipoles more than r²SCAN's do, so it probably exaggerates differences between layers. The slab's free faces can set its gap. The melt's height is fixed by an assumed volume for each oxide, which the added thickness mostly repeats.", "note": "This is one small glass. Its step scatters from glass to glass by 0.6 to 1.2 V, depending on the layer, so only the mean of many is a prediction. A state's shares are as our DFT code divides it among the atoms, and another division would give other shares.", "caution": "Some of these results are doubtful; see the notes after them.", "zero_of_the_shifts": "The blank only adds HfO₂ to HfO₂, which should shift nothing, yet its vacuum step lies 0.26 ± 0.05 V from that of the stack with no layer, for an unknown cause. So the zero of these shifts is unsure by about that much, and those from the blank were mostly more negative than the measured ones. This layer's mean shift is negative from the blank and positive from the stack with no layer, so the calculation doesn't show which way it moves a threshold.", "threshold_shift_of_all_cells_V": {"mean": -0.231, "standard_error": 0.069, "cells": 121, "mean_from_the_stack_with_no_layer": 0.03}, "r2SCAN": {"vacuum_step_hafnia_less_silica_eV": 0.389, "slab_gap_eV": 1.287, "highest_filled_state_shares": {"O": 0.94, "Si": 0.0, "Hf": 0.06, "Dy": 0.0, "Sn": 0.0}, "lowest_empty_state_shares": {"O": 0.56, "Si": 0.04, "Hf": 0.01, "Dy": 0.01, "Sn": 0.39}, "threshold_shift_V": -0.843, "largest_force_left_eV_per_angstrom": 0.053, "dopants": {"Dy": {"effective_coordination_number": 5.79, "oxygen_bond_angstrom": 2.272, "share_of_its_oxygens_on_Si": 0.37, "share_of_its_oxygens_on_Hf": 0.63}, "Sn": {"effective_coordination_number": 4.8, "oxygen_bond_angstrom": 2.021, "share_of_its_oxygens_on_Si": 0.28, "share_of_its_oxygens_on_Hf": 0.67}}, "Si_O_Si_bridges": 41, "oxygens_on_one_Si": 14, "O_O_bonds": 0}, "structure_from_the_learned_potentials": {"cell_angstrom": [10.5, 10.5, 30.0], "elements": "O O Si Si Si O O O Si O O Si O O Si O Si O Si Si O O O O O Si O Si O O O O Si O Si Si O O Si O O O O Si O O O O O O Si O O Si O O O O O O Si O Si O Si Si O O O Si Si O O O O O O O Hf O O Hf O Hf O Hf Hf O Hf O Hf Hf O O Hf O O O Hf O O O O O O Hf O O Hf O O Hf O O Hf O Hf O Hf O Hf Hf Hf O Hf O Hf O O O Hf O O O O O O O O O Hf O O Hf O Dy Sn Dy Sn Dy O O Sn O O O O Sn O O Dy O O O O O", "tags": "1110001110011001101110100001111000000010001001111010111100111110101110002211112111212211122112112221222112211121111121111221221112121211221111121111111111111111111111", "positions_angstrom": [[4.871, 9.089, 11.057], [10.016, 0.806, 10.543], [9.961, 5.937, 10.341], [5.177, 0.056, 7.152], [10.236, 8.836, 7.538], [8.065, 0.122, 8.852], [6.469, 8.888, 16.18], [0.943, 10.364, 12.504], [7.447, 0.173, 12.155], [1.141, 4.42, 7.932], [4.697, 5.555, 5.972], [0.773, 3.598, 11.455], [8.787, 0.853, 12.809], [2.021, 5.082, 5.567], [1.091, 3.98, 6.366], [9.747, 6.55, 11.808], [4.721, 8.2, 12.396], [6.965, 6.523, 7.115], [9.121, 10.092, 9.938], [4.597, 4.182, 9.557], [0.904, 6.281, 9.602], [5.476, 10.496, 8.715], [8.616, 6.561, 9.584], [4.266, 1.364, 6.753], [8.49, 2.088, 7.123], [3.159, 6.142, 6.098], [2.283, 10.496, 5.782], [5.107, 0.026, 10.297], [3.227, 5.024, 9.765], [1.825, 2.739, 10.499], [5.307, 4.179, 11.001], [9.384, 10.019, 6.742], [2.674, 8.983, 6.296], [4.204, 9.258, 6.873], [2.622, 1.268, 6.766], [8.585, 3.684, 6.779], [8.774, 4.814, 7.959], [2.877, 6.382, 7.685], [2.822, 1.8, 9.627], [6.706, 0.15, 6.546], [2.934, 7.616, 5.414], [1.292, 8.655, 7.127], [5.648, 2.108, 15.422], [8.154, 0.487, 7.274], [1.854, 2.555, 6.187], [8.207, 9.53, 11.2], [4.062, 2.715, 9.115], [6.227, 7.898, 12.959], [6.482, 0.191, 13.508], [9.471, 7.399, 7.346], [5.682, 1.575, 13.896], [7.084, 4.106, 6.188], [8.209, 6.742, 14.48], [0.197, 3.842, 16.004], [6.341, 0.756, 11.063], [3.798, 6.934, 12.356], [10.009, 3.853, 5.933], [5.543, 4.683, 8.336], [4.038, 9.13, 13.703], [6.64, 5.279, 12.95], [10.266, 0.964, 12.135], [4.322, 9.211, 17.359], [6.716, 6.614, 13.828], [2.164, 1.002, 8.325], [5.523, 4.128, 12.613], [2.068, 5.464, 8.748], [0.278, 2.437, 12.479], [3.605, 0.694, 10.572], [1.963, 6.752, 18.678], [8.352, 6.4, 7.978], [6.032, 5.204, 6.862], [10.206, 9.215, 9.119], [9.475, 3.343, 22.942], [1.969, 10.204, 22.323], [2.264, 1.797, 20.807], [10.145, 3.322, 19.128], [7.064, 7.855, 18.568], [7.422, 5.365, 17.503], [3.412, 8.604, 22.771], [10.31, 5.017, 17.107], [7.742, 4.512, 20.748], [6.111, 7.499, 20.541], [10.054, 8.687, 24.586], [5.987, 3.681, 21.624], [2.0, 1.609, 24.248], [3.181, 1.567, 22.585], [6.17, 9.936, 18.07], [5.133, 5.732, 21.67], [8.832, 4.791, 18.991], [4.229, 3.386, 22.738], [8.786, 1.424, 22.737], [0.931, 0.101, 20.621], [1.96, 0.774, 15.111], [6.91, 4.76, 23.482], [6.121, 0.144, 21.674], [9.676, 4.099, 14.741], [9.866, 7.037, 22.7], [7.312, 7.75, 24.513], [6.037, 6.624, 23.561], [7.76, 1.014, 20.692], [9.98, 10.179, 22.446], [1.604, 3.559, 22.448], [2.081, 8.655, 24.402], [6.852, 2.191, 22.629], [5.526, 1.301, 18.202], [0.726, 6.93, 24.161], [1.823, 6.819, 22.463], [10.217, 1.717, 21.025], [3.108, 8.536, 18.855], [1.717, 4.229, 15.416], [1.992, 5.034, 24.471], [3.743, 1.814, 19.216], [2.445, 3.433, 18.938], [6.288, 2.732, 12.94], [8.94, 1.576, 19.236], [5.436, 9.463, 19.924], [8.819, 5.247, 22.702], [10.377, 5.086, 21.057], [1.092, 3.495, 20.467], [3.041, 1.543, 17.29], [0.954, 6.768, 20.557], [3.123, 5.18, 22.762], [0.612, 3.392, 24.142], [2.91, 8.189, 20.851], [8.482, 8.547, 23.108], [9.996, 1.427, 24.43], [7.578, 7.149, 16.634], [2.488, 5.204, 20.695], [7.88, 8.814, 20.857], [7.479, 10.34, 23.106], [3.702, 5.095, 18.875], [10.016, 5.218, 24.483], [7.88, 2.964, 18.359], [5.496, 8.395, 22.324], [7.488, 6.835, 22.088], [0.3, 8.741, 20.099], [4.042, 6.77, 23.823], [4.407, 0.028, 23.009], [8.186, 10.32, 18.293], [4.616, 6.925, 19.119], [9.866, 5.718, 13.596], [4.853, 1.613, 20.992], [5.07, 3.778, 19.556], [0.788, 10.277, 24.036], [1.2, 4.769, 12.495], [3.346, 2.81, 15.529], [4.606, 8.221, 15.65], [2.659, 5.784, 13.828], [8.965, 8.58, 19.129], [6.16, 3.368, 17.265], [3.029, 7.095, 15.67], [0.185, 0.584, 18.725], [1.301, 0.618, 17.049], [4.239, 4.244, 13.594], [0.209, 2.296, 16.536], [4.212, 4.347, 17.049], [1.602, 9.122, 17.298], [2.627, 0.091, 13.453], [0.659, 6.763, 14.495], [2.725, 10.44, 19.414], [0.865, 7.066, 16.697], [4.056, 1.455, 13.533], [5.82, 6.584, 15.205], [10.086, 4.275, 10.553], [9.319, 7.97, 17.063], [9.596, 6.672, 19.374]]}, "structure_after_r2SCAN": {"cell_angstrom": [10.5, 10.5, 30.0], "elements": "O O Si Si Si O O O Si O O Si O O Si O Si O Si Si O O O O O Si O Si O O O O Si O Si Si O O Si O O O O Si O O O O O O Si O O Si O O O O O O Si O Si O Si Si O O O Si Si O O O O O O O Hf O O Hf O Hf O Hf Hf O Hf O Hf Hf O O Hf O O O Hf O O O O O O Hf O O Hf O O Hf O O Hf O Hf O Hf O Hf Hf Hf O Hf O Hf O O O Hf O O O O O O O O O Hf O O Hf O Dy Sn Dy Sn Dy O O Sn O O O O Sn O O Dy O O O O O", "tags": "1110001110011001101110100001111000000010001001111010111100111110101110002211112111212211122112112221222112211121111121111221221112121211221111121111111111111111111111", "positions_angstrom": [[4.955, 9.019, 10.929], [10.021, 0.833, 10.506], [9.992, 5.953, 10.318], [5.177, 0.056, 7.152], [10.236, 8.836, 7.538], [8.065, 0.122, 8.852], [6.77, 8.884, 15.986], [1.117, 10.434, 12.358], [7.551, 0.117, 12.152], [1.141, 4.42, 7.932], [4.697, 5.555, 5.972], [0.822, 3.598, 11.418], [8.914, 0.756, 12.802], [2.021, 5.082, 5.567], [1.091, 3.98, 6.366], [9.826, 6.584, 11.77], [4.868, 8.141, 12.277], [6.965, 6.523, 7.115], [9.14, 10.103, 9.927], [4.606, 4.156, 9.544], [0.922, 6.314, 9.566], [5.476, 10.496, 8.715], [8.626, 6.556, 9.578], [4.266, 1.364, 6.753], [8.49, 2.088, 7.123], [3.159, 6.142, 6.098], [2.283, 10.496, 5.782], [5.168, 0.0, 10.296], [3.223, 4.98, 9.748], [1.857, 2.697, 10.486], [5.376, 4.147, 10.943], [9.384, 10.019, 6.742], [2.674, 8.983, 6.296], [4.204, 9.258, 6.873], [2.622, 1.268, 6.766], [8.585, 3.684, 6.779], [8.774, 4.814, 7.959], [2.877, 6.382, 7.685], [2.858, 1.764, 9.632], [6.706, 0.15, 6.546], [2.934, 7.616, 5.414], [1.292, 8.655, 7.127], [5.874, 2.158, 15.318], [8.154, 0.487, 7.274], [1.854, 2.555, 6.187], [8.268, 9.482, 11.173], [4.086, 2.683, 9.103], [6.389, 7.89, 12.837], [6.619, 0.163, 13.506], [9.471, 7.399, 7.346], [5.87, 1.587, 13.821], [7.084, 4.106, 6.188], [8.412, 6.741, 14.325], [0.463, 3.829, 15.876], [6.41, 0.694, 11.072], [4.009, 6.838, 12.219], [10.009, 3.853, 5.933], [5.543, 4.683, 8.336], [4.175, 9.095, 13.531], [6.815, 5.27, 12.817], [10.362, 0.964, 12.09], [4.658, 9.267, 17.188], [6.914, 6.605, 13.695], [2.164, 1.002, 8.325], [5.699, 4.107, 12.535], [2.068, 5.464, 8.748], [0.281, 2.465, 12.434], [3.66, 0.674, 10.596], [2.354, 6.742, 18.506], [8.352, 6.4, 7.978], [6.032, 5.204, 6.862], [10.206, 9.215, 9.119], [9.908, 3.377, 22.755], [2.402, 10.238, 22.136], [2.654, 1.815, 20.638], [10.52, 3.356, 18.976], [7.442, 7.894, 18.39], [7.742, 5.395, 17.32], [3.845, 8.638, 22.585], [10.61, 5.02, 16.97], [8.147, 4.529, 20.549], [6.504, 7.524, 20.365], [10.487, 8.722, 24.4], [6.411, 3.703, 21.432], [2.433, 1.643, 24.061], [3.614, 1.602, 22.398], [6.54, 9.968, 17.893], [5.558, 5.774, 21.466], [9.202, 4.809, 18.774], [4.662, 3.42, 22.551], [9.219, 1.459, 22.551], [1.316, 0.12, 20.472], [2.117, 0.746, 14.938], [7.343, 4.794, 23.296], [6.549, 0.182, 21.494], [9.893, 4.091, 14.656], [10.299, 7.072, 22.514], [7.745, 7.785, 24.326], [6.47, 6.658, 23.375], [8.165, 1.048, 20.484], [10.413, 10.213, 22.26], [2.038, 3.594, 22.262], [2.514, 8.69, 24.215], [7.276, 2.214, 22.426], [5.89, 1.322, 18.026], [1.159, 6.964, 23.975], [2.256, 6.853, 22.276], [10.621, 1.752, 20.842], [3.476, 8.541, 18.69], [1.958, 4.246, 15.264], [2.425, 5.069, 24.284], [4.1, 1.795, 19.04], [2.836, 3.434, 18.773], [6.484, 2.713, 12.827], [9.327, 1.611, 19.027], [5.841, 9.506, 19.736], [9.252, 5.281, 22.516], [10.787, 5.124, 20.883], [1.483, 3.511, 20.3], [3.365, 1.499, 17.118], [1.348, 6.785, 20.399], [3.556, 5.214, 22.576], [1.045, 3.426, 23.956], [3.345, 8.214, 20.673], [8.915, 8.581, 22.921], [10.429, 1.461, 24.243], [7.895, 7.178, 16.475], [2.894, 5.225, 20.51], [8.283, 8.855, 20.666], [7.912, 10.375, 22.919], [4.076, 5.125, 18.712], [10.449, 5.252, 24.296], [8.291, 2.988, 18.104], [5.929, 8.429, 22.138], [7.917, 6.867, 21.896], [0.704, 8.751, 19.928], [4.475, 6.805, 23.636], [4.84, 0.062, 22.823], [8.56, 10.344, 18.08], [5.007, 6.961, 18.908], [10.087, 5.721, 13.533], [5.258, 1.649, 20.794], [5.491, 3.823, 19.328], [1.221, 10.311, 23.849], [1.331, 4.77, 12.408], [3.612, 2.857, 15.442], [4.886, 8.226, 15.518], [2.864, 5.774, 13.738], [9.354, 8.614, 18.943], [6.478, 3.405, 17.146], [3.299, 7.124, 15.51], [0.555, 0.576, 18.569], [1.624, 0.588, 16.887], [4.436, 4.217, 13.533], [0.514, 2.294, 16.417], [4.504, 4.374, 16.868], [1.937, 9.107, 17.167], [2.824, 0.108, 13.29], [0.897, 6.767, 14.39], [3.106, 10.445, 19.255], [1.167, 7.068, 16.598], [4.251, 1.458, 13.454], [6.04, 6.57, 15.078], [10.139, 4.294, 10.522], [9.645, 7.993, 16.847], [10.0, 6.704, 19.156]]}, "notes_on_the_results": {"known_limit": "Where our DFT code holds a lanthanide's 4f shell in the core, it uses pslibrary's PAW files with an added f projector. That projector was set by agreement with VASP, so a repeat in VASP isn't wholly independent. "}, "run_times": ["melt and quench of 2 cells with the learned potential PET-MAD, 64 runs (166 atoms): 2,540 to 7,335 s each on 4 vCPUs (AMD EPYC, Intel Xeon).", "r²SCAN relaxation in our DFT code, 127 runs (166 atoms): 110 to 2,167 s each on 16 vCPUs (AMD EPYC, Intel Xeon).", "HSE06 single point in our DFT code, 3 runs (166 atoms): 571 to 743 s each on 16 vCPUs (AMD EPYC)."]}